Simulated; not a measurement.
{"formula": "Hf4Mo2Ga3C3", "space_group": "C2/c", "property": "orbital make-up of the electronic states", "method": {"name": "r²SCAN, with Löwdin's projections of the states", "program": "our DFT code", "known_error": "In our tests on 61 crystals, our DFT code and VASP agreed within 0.05 eV on a centre and 1 point on a share nine times in ten, but another choice of orbitals often changes a share by 10 to 60% of itself, and typically moves a centre by 0.1 eV, or by 0.3 for an early metal's d and 0.7 for a metal's p."}, "notes": ["Our DFT code projects the states on free atoms' orbitals, made orthogonal by Löwdin's method, and our own script averages over energy, so counts and shares are approximate.", "A shell's centre is the mean energy of the middle 80% of its filled states, over all its element's atoms, and its marks are the means around their 10% and 90% points. Its count includes its share of the bonds, so a formally empty shell has one too.", "Energies are from the Fermi level, and states are counted down to −17 eV. A shell may have gaps between its marks, so its centre is a mean and needn't be a level. Weight in a distant band can pull a mark far out, and the centre too.", "Densities of states are of both spins, and are converged to about 5%, except beside narrow peaks and in dips. Those at the Fermi level are averaged over about 0.1 eV, so beside a steep edge they take in its tail.", "The rest of the states lies in shells that aren't named, such as most elements' outer s, or in no orbital, as between the atoms. Most metals' empty p shells aren't projected on, so their neighbours' counts and shares take in part of that weight.", "These states are calculated without spin–orbit coupling, which would split Hf 5d."], "structure": {"cell": {"a": 9.552, "b": 5.53, "c": 13.885, "beta": 103.25}, "sites": [["Hf", "8f", 0.1151, 0.0809, 0.0962], ["Hf", "8f", 0.2169, 0.0853, 0.4038], ["Mo", "8f", 0.0595, 0.4144, 0.9191], ["Ga", "4e", 0, 0.8681, 0.25], ["Ga", "8f", 0.1431, 0.442, 0.2492], ["C", "4c", 0.25, 0.25, 0], ["C", "8f", 0.0832, 0.2502, 0.5]], "relaxed_in": "r²SCAN", "starting_structure": "a calculated one from the Open Quantum Materials Database"}, "values": {"filled_shells": {"Hf 5d": {"electrons_per_atom": 2.9, "centre_eV": -3.39, "lower_mark_eV": null, "upper_mark_eV": -0.8}, "Mo 4d": {"electrons_per_atom": 5.1, "centre_eV": -3.27, "lower_mark_eV": -7.3, "upper_mark_eV": -0.8}, "Ga 4s": {"electrons_per_atom": 1.1, "centre_eV": -6.68, "lower_mark_eV": -9.2, "upper_mark_eV": -3.3}, "Ga 4p": {"electrons_per_atom": 2.2, "centre_eV": -3.11, "lower_mark_eV": -7.5, "upper_mark_eV": -1.2}, "C 2p": {"electrons_per_atom": 3.2, "centre_eV": -4.49, "lower_mark_eV": -6.1, "upper_mark_eV": -2.6}}, "states_at_the_fermi_level_per_eV_per_atom": 0.27, "mean_states_per_eV_per_atom_in_ranges_from_the_fermi_level": {"−1.5 to 0 eV": 0.34, "−0.3 to 0 eV": 0.23, "0 to 0.3 eV": 0.38, "0 to 1.5 eV": 0.46}, "shares_at_the_fermi_level_percent": {"Hf 5d": 41, "Mo 4d": 36, "Ga 4p": 12, "C 2p": 6, "Ga 4s": 1, "the rest": 4}, "states_at_the_fermi_level_per_eV_per_atom_of_its_element": {"Hf 5d": 0.34, "Mo 4d": 0.59, "Ga 4s": 0.012, "Ga 4p": 0.13, "C 2p": 0.065}}, "ground_state": {"method": "r²SCAN", "program": "our DFT code", "energy_above_hull_meV_per_atom": 50, "magnetic_order": "none"}, "notes_on_the_results": {"notes": ["Part of Hf 5d lies far down, among the s bands, which pull its lower mark down to −8.8 eV, so that isn't given as a value.", "Within 1.5 eV of the Fermi level the density of states, per eV and atom and averaged over about 0.1 eV, is highest (0.52) at +0.80 eV. Within 1.5 eV of the Fermi level it is lowest (0.20) at −0.35 eV."]}, "run_times": {"this_property": ["Our DFT code, r²SCAN single point with density of states (24 atoms, 192 k-points, 980-point k-mesh for the density of states): 5.7 min on 16 vCPUs (Intel Xeon)."]}}